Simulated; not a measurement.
{"formula": "AuSn3P2", "space_group": "I4/mmm", "property": "Mössbauer parameters", "of": {"nucleus": "119Sn"}, "method": {"name": "r²SCAN", "program": "dft", "known_error": "In our tests its isomer shifts missed 27 measured ones by 0.12 mm/s on average, and its splittings were typically a quarter off, and too large for tin(II)."}, "notes": ["The parameters are for atoms at rest. Velocities are for the γ ray of 23.87 keV. The splitting has the sign of eQVzz, for the excited level's tabulated quadrupole moment Q of −132 mb (Stone, IAEA, INDC(NDS)-0833, 2021). A site's number counts its element's sites in the structure's order.", "The isomer shift is against CaSnO₃ or SnO₂, from the density at the nucleus by a straight line that is fitted to the measured shifts of 27 sites. How well it ranks similar crystals hasn't been tested.", "Spin–orbit coupling is left out, which can move the gradients at and beside Au and Sn. In our tests it moved some heavy elements' by next to nothing, and Bi's in Bi₂Se₃ by over half."], "values": {"sites": {"Sn1": {"isomer_shift_mm_per_s": 2.49, "quadrupole_splitting_mm_per_s": -0.88, "Vzz_1e21_V_per_m2": 10.6, "asymmetry": 0, "Vzz_axis": "along c (towards a neighbouring P)"}, "Sn2": {"isomer_shift_mm_per_s": 2.34, "quadrupole_splitting_mm_per_s": 0.64, "Vzz_1e21_V_per_m2": -7.7, "asymmetry": 0, "Vzz_axis": "along c (along its bonds to Au and P)"}}, "mean_isomer_shift_mm_per_s": 2.39}, "structure": {"cell": {"a": 3.956, "c": 16.817}, "sites": [["Au", "2a", 0, 0, 0], ["Sn", "2b", 0, 0, 0.5], ["Sn", "4e", 0, 0, 0.1677], ["P", "4e", 0, 0, 0.3284]], "relaxed_in": "r²SCAN", "starting_structure": "a calculated one from the Alexandria database"}, "ground_state": {"method": "r²SCAN", "program": "dft", "energy_above_hull_meV_per_atom": 61, "magnetic_order": "none"}, "notes_on_the_results": {"notes": ["By Löwdin's projections, Sn1's valence shell holds 1.68 s and 2.41 p electrons, of which the p orbital along the axis of Vzz holds 0.66 electrons, and the two across it 0.87 each on average; Sn2's valence shell holds 1.55 s and 2.19 p electrons, of which the p orbital along the axis of Vzz holds 0.81 electrons, and the two across it 0.69 each on average. These counts move charge from anions to cations, so they compare only between sites with like neighbours, and to about 0.03 electron. In our tests such counts followed large changes of a gradient, but not always those of about 10%. In a few test crystals an s electron was worth about +3.6 mm/s of shift, and a p electron −0.4."]}, "run_times": {"this_property": ["r²SCAN single point with electric field gradients (6 atoms, 3,087 k-points): 6 s on 16 vCPUs (AMD EPYC).", "r²SCAN single point with electric field gradients (6 atoms, 1,600 k-points): 10 s on 4 vCPUs (AMD EPYC).", "r²SCAN single point (6 atoms, 675 k-points): 13 s on 4 vCPUs (Intel Xeon).", "Together these used 3.1 vCPU-minutes."]}}